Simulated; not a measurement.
{"formula": "HfMn2B2", "space_group": "I4/mmm", "property": "Bader charges", "method": {"name": "r²SCAN, with Bader's analysis of the density", "program": "our DFT code", "known_error": "In our tests on over 100 crystals, our DFT code's and VASP's mean charges of an element differed by 0.01 e in the median, and by about 0.3 e at most, in perchlorates, where our DFT code's match a calculation with all the electrons."}, "notes": ["A Bader charge is not an oxidation state: in a salt it's usually smaller, and in an alloy it also counts how the atoms share the space.", "Our own script averages the atoms' charges, and gives any maximum of the density on a bond between two like atoms of a non-metal or metalloid to those atoms.", "Electrons between the atoms, as in an electride, count as an atom's unless the density has a maximum there.", "The values leave out spin–orbit coupling.", "The remaining notes are on the crystal's structure and ground state.", "r²SCAN can give a metal moments that are too large, or that the real one lacks, and can choose the wrong order."], "values": {"mean_charges_e": {"Hf": 1.76, "Mn": 0.29, "B": -1.17}, "mean_basin_volumes_Å3": {"Hf": 12.1, "Mn": 10.6, "B": 10.7}}, "structure": {"cell": {"a": 3.452, "c": 9.153}, "sites": [["Hf", "2a", 0, 0, 0], ["Mn", "4d", 0, 0.5, 0.25], ["B", "4e", 0, 0, 0.4013]], "relaxed_in": "r²SCAN", "starting_structure": "a calculated one from the Open Quantum Materials Database"}, "ground_state": {"method": "r²SCAN", "program": "our DFT code", "energy_above_hull_meV_per_atom": 103, "magnetic_order": "antiferromagnetic"}, "run_times": {"this_property": ["Our DFT code, r²SCAN single point with Bader charges (5 atoms, 1,600 k-points, spin-polarised): 53 s on 4 vCPUs (AMD EPYC)."]}}